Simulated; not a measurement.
{"formula": "La3SiN", "space_group": "P4/mbm", "property": "electric field gradients and quadrupole couplings", "method": {"name": "r²SCAN+rVV10", "program": "dft", "known_error": "In our tests on 74 crystals, none a known magnet or with a U, 83 quadrupole couplings lay typically 10% from the measured ones, but small ones can be far off, and in four salts with nearly degenerate d orbitals Fe's Mössbauer splittings were mostly 1.6 to 3 times too large."}, "notes": ["The gradients are for atoms at rest. Vzz is the tensor's principal value of largest size. A coupling is the size of eQVzz/h, for the isotope's tabulated quadrupole moment Q (Stone, IAEA, INDC(NDS)-0833, 2021). A site's number counts its element's sites in the structure's order.", "The gradients are those of the magnetic state, whose order, uneven filling of the orbitals or slight distortion can give a site a gradient or an asymmetry that the structure's symmetry forbids. Where it makes a site's atoms differ, the largest is given. An NQR line leaves out the hyperfine field of that order, which would split it."], "caution": "Some of these results are doubtful; see the notes after them.", "structure": {"cell": {"a": 6.928, "c": 5.189}, "sites": [["La", "2a", 0, 0, 0], ["La", "4h", 0.1899, 0.6899, 0.5], ["Si", "2d", 0, 0.5, 0], ["N", "2b", 0, 0, 0.5]], "relaxed_in": "r²SCAN+rVV10", "starting_structure": "a calculated one from the Alexandria database"}, "values": {"sites": {"La1": {"Vzz_1e21_V_per_m2": -22.0, "asymmetry": 0.0, "isotope": "139La", "quadrupole_coupling_size_MHz": 110, "highest_NQR_line_MHz": 23.5}, "La2": {"Vzz_1e21_V_per_m2": -27.1, "asymmetry": 0.23, "isotope": "139La", "quadrupole_coupling_size_MHz": 135, "highest_NQR_line_MHz": 28.7}, "Si": {"Vzz_1e21_V_per_m2": 2.67, "asymmetry": 0.12}, "N": {"Vzz_1e21_V_per_m2": 0.69, "asymmetry": 0.0, "Vzz_axis": "along c (towards a neighbouring La)", "isotope": "14N", "quadrupole_coupling_size_MHz": 0.342, "highest_NQR_line_MHz": 0.256}}}, "ground_state": {"method": "r²SCAN+rVV10", "program": "dft", "energy_above_hull_meV_per_atom": 24, "magnetic_order": "ferromagnetic", "kind_of_order_is_decided_in_this_method": false}, "notes_on_the_results": {"notes": ["By Löwdin's projections, N's p orbital along the axis of Vzz holds 1.36 electrons, and the two across it 1.37 each on average. These counts move charge from anions to cations, so they compare only between sites with like neighbours, and to about 0.03 electron. In our tests an imbalance of under 0.2 electron followed the gradient poorly.", "At La1, La2 and Si, a coarser mesh of k-points may change the gradient by up to a quarter, or by 0.04 × 10²¹ V/m² where it is small.", "The remaining notes are on the crystal's structure and ground state.", "The magnetic order is undecided, since the lowest states are too close to rank with confidence. DFT often gives a metal weak moments that the real one lacks, so this one's may not be real."]}, "run_times": {"this_property": ["r²SCAN+rVV10 single point with electric field gradients, 2 runs (10 atoms, spin-polarised): 36 s (768 k-points) and 84 s (1,568 k-points) on 16 vCPUs (AMD EPYC).", "r²SCAN+rVV10 single point (10 atoms, 350 k-points, spin-polarised): 2.8 min on 16 vCPUs (AMD EPYC).", "Together these used 77 vCPU-minutes."]}}